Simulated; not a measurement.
{"series": "The ions of YMeₙ, in the gas", "what_changes": "the number of Me ligands, n", "about": "These values are gathered from the members' own records, and the series may have further members that aren't given here. A pair of members is compared in the methods that have both. The methods disagree on it if two put it in opposite orders, each by more than any stated margin, and it's otherwise too close to tell if one is within that margin. Signs are counted likewise. A percentage is null where the mean size is within the margin. Agreement between methods doesn't show that they're right.", "quantities": [{"quantity": "the vertical ionisation energy, in eV", "methods_and_checks": ["Single points in PySCF, in a triple-zeta basis with diffuse functions (quadruple zeta for CCSD(T)), on ωB97X-D3(BJ) structures, with a shared spin–orbit shift and, unless the value is vertical, zero-point energy. A member may never have been made. The check that follows covers only the members that are marked as within it. On 24 measured vertical ionisation energies of transition metals' compounds (d⁰ and d¹⁰ halides and oxides, metallocenes and two carbonyls), ωB97M-V is off by a mean of 0.22 eV (2.3%), which passes the limit of 5% that was set beforehand, as do its trends."], "members": [{"member": "YMe", "ωB97M-V": 6.18, "PBE0-D3(BJ)": 5.98, "r²SCAN-D4": 5.78, "B2GP-PLYP-D3(BJ)": 6.08, "CCSD(T)": 6.23}, {"member": "YMe2", "ωB97M-V": 5.75, "PBE0-D3(BJ)": 5.81, "r²SCAN-D4": 5.8, "B2GP-PLYP-D3(BJ)": 5.81, "CCSD(T)": 5.84}, {"member": "YMe3", "ωB97M-V": 8.58, "PBE0-D3(BJ)": 8.18, "r²SCAN-D4": 7.94, "B2GP-PLYP-D3(BJ)": 8.38, "CCSD(T)": 8.57}], "agreement": {"margin": 0.05, "all methods": {"on_each_member's_sign": {"agree": 3, "disagree": 0}, "on_each_pair's_order": {"agree": 2, "disagree": 0, "too_close_to_tell": 1}}, "PBE0-D3(BJ) against ωB97M-V": {"on_each_member's_sign": {"agree": 3, "disagree": 0}, "on_each_pair's_order": {"agree": 3, "disagree": 0}, "mean_difference": -0.18, "mean_absolute_difference_as_percent_of_the_mean_size": 3.2, "mean_absolute_difference_in_changes_between_members_as_percent_of_their_mean_size": 16.3}, "r²SCAN-D4 against ωB97M-V": {"on_each_member's_sign": {"agree": 3, "disagree": 0}, "on_each_pair's_order": {"agree": 2, "disagree": 0, "too_close_to_tell": 1}, "mean_difference": -0.33, "mean_absolute_difference_as_percent_of_the_mean_size": 5.3, "mean_absolute_difference_in_changes_between_members_as_percent_of_their_mean_size": 24.4}, "B2GP-PLYP-D3(BJ) against ωB97M-V": {"on_each_member's_sign": {"agree": 3, "disagree": 0}, "on_each_pair's_order": {"agree": 3, "disagree": 0}, "mean_difference": -0.08, "mean_absolute_difference_as_percent_of_the_mean_size": 1.8, "mean_absolute_difference_in_changes_between_members_as_percent_of_their_mean_size": 9.2}, "CCSD(T) against ωB97M-V": {"on_each_member's_sign": {"agree": 3, "disagree": 0}, "on_each_pair's_order": {"agree": 3, "disagree": 0}, "mean_difference": 0.0433, "mean_absolute_difference_as_percent_of_the_mean_size": 0.7, "mean_absolute_difference_in_changes_between_members_as_percent_of_their_mean_size": 3.5}}}, {"quantity": "the adiabatic ionisation energy, in eV", "methods_and_checks": ["Single points in PySCF, in a triple-zeta basis with diffuse functions (quadruple zeta for CCSD(T)), on ωB97X-D3(BJ) structures, with a shared spin–orbit shift and, unless the value is vertical, zero-point energy. A member may never have been made. Each ion has the lowest form that any start reached. Other isomers weren't searched for, and may lie lower. The check that follows covers only the members that are marked as within it. On 23 measured adiabatic ionisation energies of transition metals' compounds (small oxides, carbonyls, Cp compounds and three monofluorides), ωB97M-V is off by a mean of 0.22 eV (2.9%), which passes the limit of 5% that was set beforehand, as do its trends."], "members": [{"member": "YMe", "ωB97M-V": 6.17, "PBE0-D3(BJ)": 5.96, "r²SCAN-D4": 5.8, "B2GP-PLYP-D3(BJ)": 6.08, "CCSD(T)": 6.22}, {"member": "YMe2", "ωB97M-V": 5.68, "PBE0-D3(BJ)": 5.73, "r²SCAN-D4": 5.71, "B2GP-PLYP-D3(BJ)": 5.75, "CCSD(T)": 5.78}, {"member": "YMe3", "ωB97M-V": 7.84, "PBE0-D3(BJ)": 7.67, "r²SCAN-D4": 7.53, "B2GP-PLYP-D3(BJ)": 7.72, "CCSD(T)": 7.83}], "agreement": {"margin": 0.05, "all methods": {"on_each_member's_sign": {"agree": 3, "disagree": 0}, "on_each_pair's_order": {"agree": 3, "disagree": 0}}, "PBE0-D3(BJ) against ωB97M-V": {"on_each_member's_sign": {"agree": 3, "disagree": 0}, "on_each_pair's_order": {"agree": 3, "disagree": 0}, "mean_difference": -0.11, "mean_absolute_difference_as_percent_of_the_mean_size": 2.2, "mean_absolute_difference_in_changes_between_members_as_percent_of_their_mean_size": 12.0}, "r²SCAN-D4 against ωB97M-V": {"on_each_member's_sign": {"agree": 3, "disagree": 0}, "on_each_pair's_order": {"agree": 3, "disagree": 0}, "mean_difference": -0.217, "mean_absolute_difference_as_percent_of_the_mean_size": 3.6, "mean_absolute_difference_in_changes_between_members_as_percent_of_their_mean_size": 18.5}, "B2GP-PLYP-D3(BJ) against ωB97M-V": {"on_each_member's_sign": {"agree": 3, "disagree": 0}, "on_each_pair's_order": {"agree": 3, "disagree": 0}, "mean_difference": -0.0467, "mean_absolute_difference_as_percent_of_the_mean_size": 1.4, "mean_absolute_difference_in_changes_between_members_as_percent_of_their_mean_size": 8.8}, "CCSD(T) against ωB97M-V": {"on_each_member's_sign": {"agree": 3, "disagree": 0}, "on_each_pair's_order": {"agree": 3, "disagree": 0}, "mean_difference": 0.0467, "mean_absolute_difference_as_percent_of_the_mean_size": 0.8, "mean_absolute_difference_in_changes_between_members_as_percent_of_their_mean_size": 5.1}}}, {"quantity": "the adiabatic electron affinity, in eV", "methods_and_checks": ["Single points in PySCF, in a triple-zeta basis with diffuse functions (quadruple zeta for CCSD(T)), on ωB97X-D3(BJ) structures, with a shared spin–orbit shift and, unless the value is vertical, zero-point energy. A member may never have been made. Each ion has the lowest form that any start reached. Other isomers weren't searched for, and may lie lower. The check that follows covers only the members that are marked as within it. On 36 measured adiabatic electron affinities of transition metals' compounds (mostly oxides and carbonyls, with only two halides), ωB97M-V is off by a mean of 0.20 eV (9.8%), which passes the limit of 12% that was set beforehand, as do its trends."], "members": [{"member": "YMe", "note": "The lowest form found of YMe⁻ doesn't hold its electron in ωB97M-V."}, {"member": "YMe2", "ωB97M-V": 0.9, "PBE0-D3(BJ)": 0.81, "r²SCAN-D4": 0.72, "B2GP-PLYP-D3(BJ)": 0.91, "CCSD(T)": 1.13}, {"member": "YMe3", "ωB97M-V": 0.64, "PBE0-D3(BJ)": 0.79, "r²SCAN-D4": 0.82, "B2GP-PLYP-D3(BJ)": 0.79, "CCSD(T)": 0.86}], "agreement": {"margin": 0.05, "all methods": {"on_each_member's_sign": {"agree": 2, "disagree": 0}, "on_each_pair's_order": {"agree": 0, "disagree": 1}}, "PBE0-D3(BJ) against ωB97M-V": {"on_each_member's_sign": {"agree": 2, "disagree": 0}, "on_each_pair's_order": {"agree": 0, "disagree": 0, "too_close_to_tell": 1}, "mean_difference": 0.03, "mean_absolute_difference_as_percent_of_the_mean_size": 15.6, "mean_absolute_difference_in_changes_between_members_as_percent_of_their_mean_size": 92.3}, "r²SCAN-D4 against ωB97M-V": {"on_each_member's_sign": {"agree": 2, "disagree": 0}, "on_each_pair's_order": {"agree": 0, "disagree": 1}, "mean_difference": 0.0, "mean_absolute_difference_as_percent_of_the_mean_size": 23.4, "mean_absolute_difference_in_changes_between_members_as_percent_of_their_mean_size": 138.5}, "B2GP-PLYP-D3(BJ) against ωB97M-V": {"on_each_member's_sign": {"agree": 2, "disagree": 0}, "on_each_pair's_order": {"agree": 1, "disagree": 0}, "mean_difference": 0.08, "mean_absolute_difference_as_percent_of_the_mean_size": 10.4, "mean_absolute_difference_in_changes_between_members_as_percent_of_their_mean_size": 53.8}, "CCSD(T) against ωB97M-V": {"on_each_member's_sign": {"agree": 2, "disagree": 0}, "on_each_pair's_order": {"agree": 1, "disagree": 0}, "mean_difference": 0.225, "mean_absolute_difference_as_percent_of_the_mean_size": 29.2, "mean_absolute_difference_in_changes_between_members_as_percent_of_their_mean_size": 3.8}}}, {"quantity": "the peak of the total cross section for ionisation by electrons, in Å²", "methods_and_checks": ["The binary-encounter-Bethe (BEB) model, on PySCF's Hartree–Fock orbitals with its threshold moved to DFT's ionisation energy, or on G₀W₀'s levels from ωB97X-D3(BJ). Both have core potentials beyond Ne. On 1 measured peak cross section of a transition metal's compound, BEB on Hartree–Fock's levels is off by 0.30 Å² (2.0%), but that is too few to judge."], "members": [{"member": "YMe", "BEB on Hartree–Fock's levels": 9.8, "BEB on G₀W₀'s levels": 10.6}, {"member": "YMe2", "BEB on Hartree–Fock's levels": 12.1, "BEB on G₀W₀'s levels": 13.4}, {"member": "YMe3", "BEB on Hartree–Fock's levels": 15.2, "BEB on G₀W₀'s levels": 16.4}], "agreement": {"BEB on G₀W₀'s levels against BEB on Hartree–Fock's levels": {"on_each_member's_sign": {"agree": 3, "disagree": 0}, "on_each_pair's_order": {"agree": 3, "disagree": 0}, "mean_difference": 1.1, "mean_absolute_difference_as_percent_of_the_mean_size": 8.9, "mean_absolute_difference_in_changes_between_members_as_percent_of_their_mean_size": 9.3}}}, {"quantity": "the mean static electronic polarisability, in Å³", "methods_and_checks": ["ωB97M-V without its VV10 term, in PySCF, with all electrons in x2c-TZVPPall and diffuse functions. The polarisability is the electronic part alone, from the dipole in small static fields. The check that follows covers only the members that are marked as within it. On 16 measured polarisabilities (of hydrides, halides, three metallocenes and OsO4), ωB97M-V is off by a mean of 0.31 Å³ (3.6%), which passes the limit of 6% that was set beforehand, as do its trends."], "members": [{"member": "YMe", "ωB97M-V": 21.1}, {"member": "YMe2", "ωB97M-V": 20.3}, {"member": "YMe3", "ωB97M-V": 12.8}]}]}